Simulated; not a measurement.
{"property": "capture of carriers at a defect's level", "host": "germanium", "formula": "Ge", "space_group": "Fd-3m", "defect": "S on a site of Ge next to an interstitial F", "symbol": "S_Ge–F_i", "level": "(0/-1)", "series": ["Capture at the levels of S_Ge–F_i in germanium", "Capture at the (0/-1) level of S_Ge in germanium, alone and with a neighbouring defect", "Capture at the (0/-1) level of F_i in germanium, alone and with a neighbouring defect"], "method": "Every value is calculated by DFT, and not measured, in our plane-wave PAW DFT code. Each is under its method's name: the screened hybrid HSE06; DD-r²SCAN, which is r²SCAN with a share of 1/ε∞ = 0.065 of unscreened exact exchange; the middle-range hybrid HISS; or plain r²SCAN, whose gap is too narrow. The cell has 216 sites, on the measured lattice (at 298 K, doi:10.1107/S0021889875010965), with a shifted 2×2×2 k-mesh and smooth cutoffs centred on 510 eV (HSE06 and HISS) and 570 eV (DD-r²SCAN and r²SCAN). The defect's runs and the band edges take large frozen cores for Ge. Each charge's start came from a search of many sites, shapes and spins in r²SCAN and HSE06, on an earlier build. HSE06 relaxed those starts. To find two states that a downhill path joins, one charge's structure is then given the other charge and relaxed. Each method relaxed both states at those spins, and followed each along the line through the minima, with closed shells kept unpolarised. Lower electronic states were searched for at both minima's structures, and not at the other points. The points take a looser SCF tolerance than the default, which moved a test's energy by under 0.2 meV. Where the carrier leaves its orbital on the defect, the difference of the two curves is extended as a straight line. Levels have Kumagai and Oba's correction (Phys. Rev. B 89, 195205), and count from that method's own band edges. Cross-sections follow Alkauskas, Yan and Van de Walle (Phys. Rev. B 90, 075202), on each method's anharmonic curves. All take HSE06's electron–phonon coupling with the bands within 26 meV of the edge, uncorrected for the cell's charge, and a point charge's Sommerfeld factor at HSE06's harmonic mean mass. That analysis is by our own code. There is no spin–orbit coupling, dispersion term, vibrational entropy or narrowing of the gap by vibrations.", "lab_check": {"result": "This kind missed most of the marks that were set before it was compared with measurements. Only its levels passed. The figures are HSE06's, mostly for Si, Ge and GaN, and no gate oxide or silicon nitride was checked.", "levels": "Passed in HSE06 and DD-r²SCAN, and missed in the other two. 55 of 57 were found, and missed by 0.13 eV on average (10% of the gap), and by up to 0.67. DD-r²SCAN's missed by 0.13, HISS's by 0.18 and r²SCAN's by 0.28. Differences within a host missed by 0.14 eV, which is 90% of their mean size, though those over 0.2 eV had the right sign in 93% of pairs. The only three in oxides (Ga₂O₃ and ZnO) were all about 0.4 eV too shallow (34 to 71% of their depth). HSE06's gaps of GaN and AlN are 8% too narrow, and the other hybrids' 5 to 16% too wide. Oxides' gaps may be further off.", "relaxation_energies": "Missed. 20 were too large by 0.17 eV on average (53% of the measured mean), as an offset and not a factor, and the other hybrids' were larger still. In GaN about 0.07 eV of that comes from how the measured ones are defined. Changes within a host were good to 28%, and those over 0.1 eV had the right sign in 96% of pairs. Ten phonon energies were 37% too low, largely as they leave out the ions beyond the cell.", "light": "Missed. All 16 energies were too low, by 0.45 eV on average (17%; DD-r²SCAN's missed by 12% and HISS's by 11%) and by up to 1.3 in ZnO, though changes over 0.2 eV within a host all had the right sign. Ten widths in GaN were within 11% on average, but their order was unreliable.", "cross_sections": "Missed badly. 30 of 44 got a value. The 16 that release under three times their relaxation energy were off by a median factor of 10, and by up to 10⁵. The other 14 were off by a median factor of about 6,000, and by up to 10¹⁰ or more, nearly all too low, as were all 7 at attractive centres.", "barriers": "Missed. The cross-sections' own had a value for only 11, which missed by 0.02 eV on average, or as much as their size. Of the 16 classical barriers on the curves, 8 were under 0.1 eV, and the rest were 0.12 to 2.3 eV. So a high barrier or a small cross-section here doesn't show that the real capture is slow."}, "known_error": "A random sample, of 69 levels of 25 defects, was repeated in HSE06 in a cell about twice as large, at one k-point. In gaps over 2 eV the levels moved by 0.3% of the gap on average, the relaxation energies by 1.5% of their mean and the barriers by 5% of theirs. In narrower gaps those were 1.3%, 7% and 27%, the last mostly in a few cases. Cross-sections typically moved under twofold, but at worst by over 10⁵ (in Ge). By the later, fuller set of those repeats, about one in nine distances between the minima, and one in seven Huang–Rhys factors, moved by 10% or more. Searching 26 crossings in all coordinates changed their barriers by about 20% of their mean, and lowered 5 by over 0.1 eV. In a small cell, VASP's HSE06 repeated 172 sums of the two relaxation energies to 0.3% of their mean in the wider gaps, and to 0.5% in the narrower. In one more it ended in another electronic state, and was 55% higher. A barrier that rests on an extended curve is rough. Searching 61 defects again, with three times the random moves, found a lower state at 7 of their 183 stable charges (4%).", "definitions": "Q is the mass-weighted distance along the straight line from the higher charge's minimum (x = 0) to the lower's (x = 1). A charge's relaxation energy is its energy at the other's structure above its own minimum. Its phonon energy is from the cell's curvature along Q about that minimum, and its Huang–Rhys factor counts the phonons in its relaxation. A barrier on the curves is the least classical energy at which the two states meet, with the carrier at its band's edge. Tunnelling or a crossing off the line can make a real activation energy far lower, and a repulsive centre's field adds to it. Marcus's is (released − λ)²/4λ, for the mean relaxation energy λ, where the two are within twofold. A capture is inverted if it releases more than the final charge's relaxation energy. Light's energies are vertical ones, between the level and that band's edge. They're given where they lie in the gap and both charges keep the carrier on the defect, and don't show that it glows. A width is at half height, for a Gaussian. It takes one vibration along the line for all those in the cell, and so is narrower than they would give wherever soft and stiff ones both take part. A cross-section is for direct capture by many phonons alone, into one final structure, and is the coefficient over √(3kT/m), with the density-of-states mass. It leaves out capture through excited or hydrogen-like states, other vibrations, Auger capture and light, so a real one can be far larger. The carrier is taken to be in its band, though many oxides trap holes by themselves. A host's atom between the sites, with an empty site beside it, has sometimes just swung aside by about 1 Å, with its bonds whole. A small v is a vacancy.", "notes_with_values_in_HSE06_unless_they_name_another_method": ["Some of these results are doubtful; see the notes after them."], "band_gap_eV": {"HSE06": 0.79, "DD-r²SCAN": 0.71, "HISS": 1.06, "r²SCAN": 0.45}, "distance_between_the_minima_u½Å": {"HSE06": 7.0, "DD-r²SCAN": 6.61, "HISS": 6.5}, "longest_move_of_an_atom_Å": {"HSE06": 0.85, "DD-r²SCAN": 0.81, "HISS": 0.77}, "states": [{"charge": 0, "net_spin_μB": 1, "structure_in_HSE06": "One F lies between the sites, with 1 Ge at 1.86 Å. One S lies 0.50 Å from a 4-fold site of Ge, with 3 Ge at 2.29 to 2.82 Å and 1 F at 2.62 Å. Those two atoms are 2.62 Å apart.", "relaxation_energy_eV": {"HSE06": 0.47, "DD-r²SCAN": 0.45, "HISS": 0.51}, "phonon_energy_meV": {"HSE06": 10, "DD-r²SCAN": 10, "HISS": 12}, "Huang_Rhys_factor": {"HSE06": 45.0, "DD-r²SCAN": 43.0, "HISS": 41.0}}, {"charge": -1, "net_spin_μB": 0, "structure_in_HSE06": "One F lies between the sites, with 1 Ge at 1.83 Å. One S lies between the sites, with 3 Ge at 2.28 to 2.95 Å and 1 F at 2.81 Å. A 4-fold site of Ge is empty, 1.97 Å from the F and 1.21 Å from the S. Those two atoms are 2.81 Å apart.", "relaxation_is_a_rough_one_from_an_extended_curve_in": "HSE06, DD-r²SCAN and HISS", "relaxation_energy_eV": {"HSE06": 0.44, "DD-r²SCAN": 0.34, "HISS": 0.42}, "phonon_energy_meV": {"HSE06": 15, "DD-r²SCAN": 15, "HISS": 15}, "Huang_Rhys_factor": {"HSE06": 29.0, "DD-r²SCAN": 23.0, "HISS": 28.0}}], "electron_capture": {"reaction": "S_Ge–F_i(0) + e⁻ → S_Ge–F_i(-1)", "centre": "neutral", "energy_released_eV": {"HSE06": 0.2, "DD-r²SCAN": 0.11, "HISS": 0.2}, "barrier_on_the_curves_eV": {"HSE06": 0.07, "DD-r²SCAN": 0.09, "HISS": 0.07}, "Marcus's_barrier_eV": {"HSE06": 0.03, "DD-r²SCAN": 0.05, "HISS": 0.04}, "absorbed_light_that_frees_the_carrier_eV": {"HSE06": 0.68, "DD-r²SCAN": 0.56, "HISS": 0.71}, "direct_multiphonon_cross_section_at_300_K_cm²": {"HSE06": 1.7e-15, "DD-r²SCAN": 7.6e-16, "HISS": 1.7e-15}, "its_range_among_the_hybrids_in_decades": 0.3, "in_HSE06": {"coupling_eV_per_u½Å": 0.015, "coupling_taken_at": "S_Ge–F_i(-1)", "Sommerfeld_factor_at_300_K": 1.0, "coefficient_at_300_K_cm³_per_s": 4.2e-08, "cross_section_cm²": {"150 K": 2.2e-16, "450 K": 2.8e-15}, "its_activation_energy_near_300_K_eV": 0.05}}, "hole_capture": {"reaction": "S_Ge–F_i(-1) + h⁺ → S_Ge–F_i(0)", "centre": "attractive", "energy_released_eV": {"HSE06": 0.59, "DD-r²SCAN": 0.6, "HISS": 0.86}, "barrier_rests_on_an_extended_curve_in": "HSE06, DD-r²SCAN and HISS", "barrier_on_the_curves_eV": {"HSE06": 0.03, "DD-r²SCAN": 0.04, "HISS": 0.17}, "Marcus's_barrier_eV": {"HSE06": 0.01, "DD-r²SCAN": 0.03, "HISS": 0.08}, "emitted_light_eV": {"HSE06": 0.12, "DD-r²SCAN": 0.15, "HISS": 0.35}, "its_width_at_0_K_eV": {"DD-r²SCAN": 0.11}, "doubts_on_the_cross_section": "In HSE06 and DD-r²SCAN the curves cross close to the minimum at which the coupling was taken, where a coupling that is linear in the move vanishes, so the cross-section may be off tenfold or more, mostly by being too small.", "direct_multiphonon_cross_section_at_300_K_cm²": {"HSE06": 1.3e-14, "DD-r²SCAN": 1.1e-14, "HISS": 4.6e-16}, "its_range_among_the_hybrids_in_decades": 1.5, "in_HSE06": {"coupling_eV_per_u½Å": 0.034, "coupling_taken_at": "S_Ge–F_i(-1)", "Sommerfeld_factor_at_300_K": 3.2, "coefficient_at_300_K_cm³_per_s": 2.4e-07, "cross_section_cm²": {"150 K": 1.5e-14, "450 K": 9.7e-15}, "its_activation_energy_near_300_K_eV": -0.01}}, "agreement_between_methods": {"the_level_lies": {"in the gap's upper half": "HSE06, DD-r²SCAN and HISS"}, "the_lower_barrier_on_the_curves_is": {"neither, within 0.05 eV or both too high": "HSE06 and DD-r²SCAN", "the electron's": "HISS"}, "the_electron's_capture_is": {"not inverted": "HSE06, DD-r²SCAN and HISS"}, "the_hole's_capture_is": {"inverted": "HSE06, DD-r²SCAN and HISS"}, "range_of_λ_among_the_hybrids_as_percent_of_its_mean": 17}, "atoms_in_HSE06": {"orbital_that_takes_the_carrier": "By Löwdin's projections at x = 0.5 and one k-point, which can make like atoms differ, it has 37% on Ge4 (mostly p), 8% on S1 (mostly p) and 7% on Ge12 (mostly p), and 17% on the half of the atoms that is furthest from the defect.", "bonds_and_near_distances_that_change_most_Å_from_0_to_-1": ["Ge9–Ge4 2.450 → 2.501", "Ge4–Ge10 2.450 → 2.501", "Ge12–Ge14 2.438 → 2.408", "Ge14–Ge15 2.446 → 2.424", "F1–Ge1 1.856 → 1.834", "Ge13–Ge11 2.440 → 2.462"], "columns": "atom | place at x = 0, in Å from the defect's middle | move to x = 1, in Å | moments at x = 0 and 1, in μB", "nearest_atoms": ["F1 | -1.30 -0.09 -0.09 | 0.17 -0.04 -0.04 | 0.01 0.00", "S1 | 1.30 0.09 0.09 | 0.34 -0.55 -0.55 | 0.10 0.00", "Ge1 | -1.01 -1.39 -1.39 | 0.04 -0.03 -0.03 | 0.01 0.00", "Ge2 | 2.42 1.56 -1.26 | -0.06 -0.01 -0.01 | 0.02 0.00", "Ge3 | 2.42 -1.26 1.57 | -0.06 -0.01 -0.01 | 0.02 0.00", "Ge4 | -0.57 1.58 1.58 | 0.33 -0.14 -0.14 | 0.32 0.00", "Ge5 | -2.18 0.16 -2.84 | 0.00 -0.01 0.02 | 0.00 0.00", "Ge6 | -2.18 -2.84 0.16 | 0.00 0.02 -0.01 | 0.00 0.00", "Ge7 | -3.45 1.57 -1.28 | 0.05 0.02 0.04 | 0.00 0.00", "Ge8 | -3.45 -1.28 1.57 | 0.05 0.04 0.02 | 0.00 0.00", "Ge9 | -2.02 2.96 0.17 | 0.10 -0.08 0.11 | 0.04 0.00", "Ge10 | -2.02 0.17 2.96 | 0.10 0.11 -0.08 | 0.04 0.00", "Ge11 | 3.69 0.20 3.03 | -0.08 0.04 -0.03 | 0.00 0.00", "Ge12 | 0.80 3.01 3.01 | -0.11 0.04 0.04 | 0.06 0.00", "Ge13 | 5.07 -1.26 4.41 | -0.05 0.01 -0.04 | 0.00 0.00", "Ge14 | -0.60 4.42 4.42 | -0.01 0.06 0.06 | 0.03 0.00", "Ge15 | 0.80 5.84 5.84 | 0.00 0.03 0.03 | 0.02 0.00"]}, "curves_in_HSE06": {"columns": "x | Q in u½Å | the cell's energy in eV above its own minimum, of S_Ge–F_i(0) | of S_Ge–F_i(-1). Brackets mark a point that the curve leaves out, as one charge's electrons are changing their state there or before it, and a dash one that wasn't obtained.", "points": ["-1.41 | -9.84 | 1.997 | –", "-1.05 | -7.38 | 1.088 | (1.363)", "-0.70 | -4.92 | 0.412 | (0.692)", "-0.35 | -2.46 | 0.078 | (0.367)", "0.00 | 0.00 | 0.000 | (0.357)", "0.12 | 0.88 | 0.010 | (0.352)", "0.25 | 1.75 | 0.040 | 0.317", "0.38 | 2.63 | 0.086 | 0.265", "0.50 | 3.50 | 0.143 | 0.200", "0.62 | 4.38 | 0.210 | 0.131", "0.75 | 5.25 | 0.285 | 0.067", "0.88 | 6.13 | 0.370 | 0.019", "1.00 | 7.00 | 0.471 | 0.000", "1.35 | 9.46 | (0.853) | 0.211", "1.58 | 11.04 | – | 0.624", "1.84 | 12.85 | – | 1.396", "2.12 | 14.86 | – | 2.563"]}, "host_crystal": {"primitive_cell_Å": ["0.0000 2.8289 -2.8289", "-2.8285 -2.8288 0.0000", "0.0000 2.8289 2.8289"], "supercell_matrix": [[3, 6, 3], [3, 0, 3], [3, 0, -3]], "nearest_image_Å": 17, "means_over_directions_in_HSE06": {"optical_permittivity": 15.36, "static_permittivity": 15.4}, "masses_of_one_band_and_valley_in_HSE06": {"electron": {"density_of_states": 0.21, "harmonic_mean": 0.12}, "hole": {"density_of_states": 0.39, "harmonic_mean": 0.077}}}, "notes_on_the_results": {"notes_with_values_in_HSE06_unless_they_name_another_method": ["S_Ge–F_i(0) is never the lowest charge (a negative U), by at least 0.14 eV: +1 and -1 are equal at 0.73 eV from the valence band's edge.", "In S_Ge–F_i(-1), S has left its site.", "When the search's S_Ge–F_i(0), which is 0.28 eV above the lowest, was given an electron, a carrier stayed spread over the cell as it relaxed.", "In HSE06, DD-r²SCAN and HISS an atom moves by over 0.6 Å, so one straight vibration describes the change only roughly.", "In r²SCAN a carrier spread over the cell on relaxing, so there are no values."]}, "run_times": ["HSE06 relaxation and search for lower electronic states in our DFT code, 4 runs (217 atoms): 66 to 117 s each on one H100.", "HSE06 in our DFT code: both charges' relaxations, the points of both curves, and the searches for lower electronic states (217 atoms): 862 s on one H100.", "HSE06 relaxation of the perfect supercell, and band edges in the primitive cell, in our DFT code (216 atoms): 19 s on one H200.", "HSE06 electron–phonon couplings with the band edges in our DFT code (217 atoms): 210 s on one H100.", "DD-r²SCAN in our DFT code: both charges' relaxations, the points of both curves, and the searches for lower electronic states (217 atoms): 1,321 s on one H100.", "DD-r²SCAN relaxation of the perfect supercell, and band edges in the primitive cell, in our DFT code (216 atoms): 26 s on one H200.", "HISS in our DFT code: both charges' relaxations, the points of both curves, and the searches for lower electronic states (217 atoms): 853 s on one H100.", "HISS relaxation of the perfect supercell, and band edges in the primitive cell, in our DFT code (216 atoms): 33 s on one H200.", "r²SCAN in our DFT code: both charges' relaxations, the points of both curves, and the searches for lower electronic states (217 atoms): 9,956 s on 32 vCPUs (AMD EPYC 9755).", "r²SCAN relaxation of the perfect supercell, and band edges in the primitive cell, in our DFT code (216 atoms): 81 s on 32 vCPUs (AMD EPYC)."]}